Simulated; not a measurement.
{"formula": "Rb2CdCl4", "space_group": "I4/mmm", "property": "surface energy and band edges", "of": {"face": "(1 1 0)", "termination": "half a plane of Cl, with Rb2CdCl2 at 1.83 Å beneath it as cut"}, "method": {"name": "r²SCAN+rVV10 on a slab, with HSE06 for the band edges that are marked so", "program": "dft", "known_error": "In our tests on ten faces, ionisation energies were on average 0.4 eV off in HSE06 and 0.8 in r²SCAN, and up to 1.1 and 1.7 too low (MgO), and seven faces' affinities 0.3 and 0.4 eV off on average, and up to 0.9 and 1.2; the surface energy is untested."}, "notes": ["The cut leaves half of one plane on each side, and a face that ends in a whole plane can have very different values.", "The cut breaks 13.6 Rb–Cl (3.43 to 3.67 Å) and 3.4 Cd–Cl (2.59 Å) bonds per nm², for the two new faces together.", "The slab is bare and stoichiometric. A learned potential (PET-OMat) chose its cut and starting positions, from which r²SCAN+rVV10 relaxed it, with its middle held. A reconstruction may have been missed.", "The remaining notes are on the crystal's structure and ground state.", "The gap of a halide in r²SCAN+rVV10 is typically 25 to 35% too narrow, by our tests."], "caution": "The crystal's structure or ground state is in some doubt; see the notes after the results.", "structure": {"cell": {"a": 5.17, "c": 16.116}, "sites": [["Rb", "4e", 0, 0, 0.3605], ["Cd", "2a", 0, 0, 0], ["Cl", "4c", 0, 0.5, 0], ["Cl", "4e", 0, 0, 0.1613]], "relaxed_in": "r²SCAN+rVV10", "starting_structure": "a calculated one from the Materials Project", "slab": {"atoms": 42, "thickness_A": 21.9, "surface_cell": {"a": 7.31, "b": 8.85, "gamma": 114.4}}}, "values": {"surface_energy_J_per_m2": 0.28, "ionisation_energy_eV": 7.5, "electron_affinity_eV": 3.65, "ionisation_energy_hse06_eV": 8.01, "electron_affinity_hse06_eV": 3.43, "gap_at_face_eV": 3.85, "tensile_surface_stress_averaged_over_directions_N_per_m": 0.3, "outer_atoms_move_out_from_slab_middle_A": {"Cl": -0.2}}, "ground_state": {"method": "r²SCAN+rVV10", "program": "dft", "energy_above_hull_meV_per_atom": 16, "magnetic_order": "none"}, "notes_on_the_results": {"notes": ["The remaining notes are on the crystal's structure and ground state.", "Learned potentials relaxed some other structures of this formula and put them higher, and DFT didn't calculate them, so one may still be lower."]}, "run_times": {"this_property": ["The learned potential PET-OMat, first guess at the structure, which DFT may not use (7 atoms): 12 s on 4 vCPUs (Intel Xeon).", "The learned potential PET-OMat, screening and relaxations of candidate slabs, 3 runs (at most 128 atoms): from 50 s (1 face) to 4.4 min (14 faces) on 16 vCPUs (Intel Xeon), summing to 7.0 min.", "r²SCAN+rVV10 relaxation in a fixed cell, 6 runs (cell with vacuum): from 9 s (14 atoms, 16 k-points, 4 steps) to 63 s (70 atoms, 4 k-points, 7 steps) on 16 vCPUs (AMD EPYC), summing to 3.1 min.", "r²SCAN+rVV10 single point, 7 runs: from 8 s (7 atoms, 48 k-points) to 26 s (28 atoms, 4 k-points, cell with vacuum) on 4 vCPUs (AMD EPYC), summing to 1.7 min.", "r²SCAN+rVV10 single point, 5 runs (cell with vacuum): from 13 s (28 atoms, 9 k-points) to 35 s (70 atoms, 6 k-points) on 16 vCPUs (AMD EPYC), summing to 1.7 min.", "r²SCAN+rVV10 single point with band energies, 3 runs (cell with vacuum): from 14 s (21 atoms, 16 k-points, bands at 17 k-points) to 1.9 min (70 atoms, 6 k-points, bands at 17 k-points) on 16 vCPUs (AMD EPYC), summing to 2.9 min.", "r²SCAN+rVV10 single point with band energies (7 atoms, 32 k-points, bands at 1 k-point): 6 s on 4 vCPUs (AMD EPYC).", "HSE06 single point with band energies (7 atoms, 32 k-points, bands at 2 k-points): 11 s on 16 vCPUs (AMD EPYC).", "HSE06 single point, 3 runs (cell with vacuum): from 14 s (14 atoms, 9 k-points) to 75 s (42 atoms, 4 k-points) on 16 vCPUs (AMD EPYC), summing to 2.2 min.", "Together these used 4.7 vCPU-hours.", "These runs were for 3 cuts of its faces together."]}}